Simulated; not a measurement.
{"formula": "SrYMn2O6", "space_group": "Pmn2_1", "property": "magnetic ground state among collinear orders", "method": {"name": "r²SCAN+U (U = 1.7 eV on Mn)", "program": "dft", "known_error": "On oxides and halides with a U in our tests, it told rightly whether a magnet has a net moment or is an antiferromagnet in 158 of 184, missed measured ordered moments by 0.3 μB on average, and gave an order to 10 of 11 that really have none. Its competing phases and elements may have used any of our builds. Put on one zero, their energies agreed within 0.13 meV per atom in nine of ten, but about one magnetic run in fifty ended in another state."}, "notes": ["The moments are spins alone, and a site's is that within a sphere whose radius is about 0.4 of its atom's shortest bond.", "A label such as O2 counts that element's sites, in the structure's order.", "The polarisation is averaged over about 0.1 eV."], "caution": "Some of these results are doubtful; see the notes after them.", "structure": {"cell": {"a": 7.58, "b": 5.478, "c": 5.386}, "sites": [["Sr", "2a", 0, 0.2245, 0], ["Y", "2a", 0, 0.6951, 0.4818], ["Mn", "4b", 0.2494, 0.7552, 0.9961], ["O", "2a", 0, 0.2766, 0.5505], ["O", "2a", 0, 0.7607, 0.9032], ["O", "4b", 0.2044, 0.9552, 0.2933], ["O", "4b", 0.2163, 0.4799, 0.2255]], "relaxed_in": "r²SCAN+U (U = 1.7 eV on Mn)", "starting_structure": "a guess, made by putting other elements into another crystal's structure, and relaxing or resizing it with learned potentials"}, "values": {"magnetic_order": "ferromagnetic", "kind_of_order_is_decided_in_this_method": true, "net_moment_μB_per_formula_unit": 7.0, "magnetisation_T": 0.73, "site_moments_μB": {"Mn": 3.12, "O2": -0.03}, "spin_polarisation_at_fermi_level_percent": 100, "whole_band_gap_of_the_insulating_spin_eV": 3.58, "list_of_orders": [{"order": "parallel spins", "energy_meV_per_magnetic_atom": 0}, {"order": "spins opposed in half of the Mn–Mn pairs at 3.78 Å, 1/6 at 3.80 Å, none at 3.88 Å and none at 5.48 Å", "energy_meV_per_magnetic_atom": 30}, {"order": "spins opposed in all of the Mn–Mn pairs at 3.78 Å, 1/3 at 3.80 Å, none at 3.88 Å and none at 5.48 Å", "energy_meV_per_magnetic_atom": 40}, {"order": "spins opposed in none of the Mn–Mn pairs at 3.78 Å, 1/3 at 3.80 Å, half at 3.88 Å and all at 5.48 Å", "energy_meV_per_magnetic_atom": 69}, {"order": "spins opposed in all of the Mn–Mn pairs at 3.78 Å, all at 3.80 Å, all at 3.88 Å and none at 5.48 Å", "energy_meV_per_magnetic_atom": 318}]}, "ground_state": {"method": "r²SCAN+U", "program": "dft", "energy_above_hull_meV_per_atom": 22}, "notes_on_the_results": {"notes": ["By their coarse meshes of k-points, the list's energies can be several meV off.", "The pairs that O bridges at over 140° are Mn–O–Mn at 3.78 to 3.88 Å (150 to 162°).", "This is the lowest state found from 14 collinear starts. The list's distances and energies, per Mn, are from rougher runs with fewer k-points, on the structure relaxed from parallel spins. With the two compared states relaxed and with the full k-points, the best other state of short period (spins opposed in all of the pairs at 3.78 Å, 1/3 at 3.80 Å, none at 3.88 Å and none at 5.48 Å) lies 32 meV per Mn higher. An order that turns over less often, as with two layers up and two down, or unevenly, as with one spin in four, lies closer to parallel spins, at +24 meV per Mn with the full k-points, but isn't counted as the best other state. The list leaves out further states, from +79 up.", "The electrons with a U may settle in several states, and this is the lowest that a search found in this cell.", "It is a half-metal, with its gap in the minority spin.", "The crystal comes out as a metal with its U, which suits insulators: a U favours moments, and an order of charges or orbitals that would open a gap can be missed."]}}